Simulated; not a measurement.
{"material": "amorphous Hf₀.₉La₀.₁O₁.₉₅ on Si₃Ge", "family": "amorphous insulators on silicon, germanium and other cubic channels", "design": {"channel": "Si3Ge", "host": "Hf", "guest": "La", "share": 0.1, "nitrogen": 0}, "what": "one periodic stack of amorphous Hf₀.₉La₀.₁O₁.₉₅ and Si₃Ge(001), with two interfaces", "formula": "Hf34La4Ge24O90Si64", "method": "A stack is periodic, with two abrupt interfaces on Si₃Ge(001), and has no native oxide, interlayer, hydrogen or fixed charge. The insulator has just enough extra anions to take the electrons of the faces' cut bonds. The channel is an unstrained, ordered cell of eight atoms, and not a random alloy. The insulator was melted and quenched between the faces by the learned potential PET-MAD, with every mass set to 25 u, under restraints that keep the channel whole, its back bonds free of anions, the anions apart and the film unpolarised. Then r²SCAN relaxed it for up to about eight steps at one k-point, with the channel's inner planes held, and lined up the two sides by the potentials at their atoms. The insulator's edges are medians over 6 cells of the glass alone, which PET-MAD quenched and r²SCAN relaxed. They are from PBE0 with 1/ε∞ of exact exchange, in one snapshot of PET-MAD's zero-point and 300 K vibrations. The channel's edges are HSE06's at r²SCAN's lattice, with the valence edge raised as spin–orbit coupling raises r²SCAN's. The code is our DFT code, but for the channel's lattice and spin–orbit shift and the glass's ε∞, which are VASP's.", "check_against_measurements": {"summary": "This method failed its check, against internal photoemission from one group on 12 channels and photoemission from seven groups on silicon. Between channels, a change in the insulator's conduction edge over the channel's valence edge was 0.68 eV off (root mean square), where 0.5 was allowed and predicting no change gives 0.70. A change of insulator was 0.69 eV off for electrons, against 0.64, and 0.87 for holes, against 0.92. Without silica, both were about twice as far off as predicting no change. Against internal photoemission, the conduction edges of insulators other than silica lay 0.5 eV too low on silicon, on average, and 0.5 eV too high on germanium. Barriers for holes were 0.7 eV too high on average, and Al₂O₃'s and HfO₂'s on silicon 0.9 to 2.3 eV too high. Nine of the alloy channels weren't compared, SiGe among them. The channel's gap, which the barrier for electrons subtracts, is unchecked, as are the density, the permittivity and the bonds.", "properties": {}}, "caveats": ["The potential feels no long-range field, and it sets where the ions near the interface end up, and so the interface's dipole. Melting eight pairs again in r²SCAN moved their mean barriers by up to 0.7 eV, and the standard errors leave that out.", "A stack has a gap if r²SCAN gives it over 0.3 eV at its one k-point. The others are averaged in, and the mean is unsound if they are the majority.", "By our own rule, a cell is partly crystallised if its cations' strongest Bragg peak is over half a perfect crystal's. Glassy ones have 0.15 to 0.4 of it, and some lie between.", "The hybrid's gaps of these glasses can miss those of real films by about 2 eV either way. Silica's is 9.9 eV against a measured 8.9 (Afanas'ev and Stesmans, 2000)."], "against_photoemission": "This very pair wasn't compared. In the check's HfO₂ on Si, the insulator's conduction edge over the channel's valence edge is 0.65 eV below the median of 3 series of measurements (whose values span 0.1 eV), and the barrier for holes is 1.12 eV above the median of 6 series of measurements (whose values span 0.6 eV). In the check's Hf₀.₉Si₀.₁O₂ on Si, the insulator's conduction edge over the channel's valence edge is 0.25 eV below one group's measured value, and the barrier for holes is 0.63 eV above one group's measured value. This design may miss by another amount.", "this_stack": {"electron_barrier_ev": 2.014, "hole_barrier_ev": 3.148, "r2scan_gap_at_one_k_point_ev": 0.789}, "mean_of_all_stacks": {"electron_barrier_ev": 1.855, "hole_barrier_ev": 3.307, "percent_with_a_gap": 100.0}, "partly_crystallised": false, "strongest_bragg_peak_of_the_cations": 0.266, "mean_atom_of_the_channel_faces": {"bonds_to_insulator_anions": 2.062, "bonds_to_insulator_cations": 0.0, "bonds_along_the_face": 0.0, "share_with_under_four_bonds": 0.062}, "largest_force_left_ev_angstrom": 0.062, "quench_ps": 13.8, "structure_from_learned_potential": {"lattice_angstrom": [[10.99, 0.0, 0.0], [0.0, 10.99, 0.0], [0.0, 0.0, 29.628]], "sites_fractional": [["Si", 0.0179, 0.0254, 0.4616], ["Si", 0.2221, 0.2276, 0.4632], ["Si", 0.9655, 0.4718, 0.4634], ["Si", 0.2732, 0.763, 0.4685], ["Si", 0.4665, 0.9734, 0.4595], ["Si", 0.777, 0.2513, 0.4665], ["Si", 0.5392, 0.5216, 0.4714], ["Si", 0.7274, 0.7503, 0.4704], ["Ge", 0.1164, 0.3731, 0.4182], ["Si", 0.3688, 0.1261, 0.4175], ["Ge", 0.1249, 0.8679, 0.4219], ["Si", 0.3855, 0.6226, 0.4236], ["Ge", 0.6275, 0.3681, 0.4226], ["Si", 0.8817, 0.1281, 0.4145], ["Ge", 0.6173, 0.8698, 0.4171], ["Si", 0.869, 0.6317, 0.4226], ["Si", 0.0004, 0.2506, 0.3685], ["Ge", 0.246, 0.9967, 0.3711], ["Si", 0.9976, 0.747, 0.3736], ["Ge", 0.2536, 0.5018, 0.3742], ["Si", 0.4994, 0.2501, 0.3728], ["Ge", 0.7492, 0.9998, 0.3716], ["Si", 0.4958, 0.7439, 0.3708], ["Ge", 0.7494, 0.5014, 0.373], ["Si", 0.1236, 0.1264, 0.3246], ["Si", 0.3764, 0.3736, 0.3246], ["Si", 0.1236, 0.6264, 0.3246], ["Si", 0.3764, 0.8736, 0.3246], ["Si", 0.6236, 0.1264, 0.3246], ["Si", 0.8764, 0.3736, 0.3246], ["Si", 0.6236, 0.6264, 0.3246], ["Si", 0.8764, 0.8736, 0.3246], ["Si", 0.9986, 0.0014, 0.2792], ["Si", 0.2514, 0.2486, 0.2792], ["Si", 0.9986, 0.5014, 0.2792], ["Si", 0.2514, 0.7486, 0.2792], ["Si", 0.4986, 0.0014, 0.2792], ["Si", 0.7514, 0.2486, 0.2792], ["Si", 0.4986, 0.5014, 0.2792], ["Si", 0.7514, 0.7486, 0.2792], ["Ge", 0.1236, 0.3736, 0.2329], ["Si", 0.3764, 0.1264, 0.2329], ["Ge", 0.1236, 0.8736, 0.2329], ["Si", 0.3764, 0.6264, 0.2329], ["Ge", 0.6236, 0.3736, 0.2329], ["Si", 0.8764, 0.1264, 0.2329], ["Ge", 0.6236, 0.8736, 0.2329], ["Si", 0.8764, 0.6264, 0.2329], ["Si", 0.9986, 0.2486, 0.1855], ["Ge", 0.2514, 0.0014, 0.1855], ["Si", 0.9986, 0.7486, 0.1855], ["Ge", 0.2514, 0.5014, 0.1855], ["Si", 0.4986, 0.2486, 0.1855], ["Ge", 0.7514, 0.0014, 0.1855], ["Si", 0.4986, 0.7486, 0.1855], ["Ge", 0.7514, 0.5014, 0.1855], ["Si", 0.1236, 0.1264, 0.1391], ["Si", 0.3764, 0.3736, 0.1391], ["Si", 0.1236, 0.6264, 0.1391], ["Si", 0.3764, 0.8736, 0.1391], ["Si", 0.6236, 0.1264, 0.1391], ["Si", 0.8764, 0.3736, 0.1391], ["Si", 0.6236, 0.6264, 0.1391], ["Si", 0.8764, 0.8736, 0.1391], ["Si", 0.0032, 0.9992, 0.0956], ["Si", 0.2547, 0.2497, 0.0906], ["Si", 0.0011, 0.5015, 0.0907], ["Si", 0.2462, 0.7537, 0.0941], ["Si", 0.4992, 0.001, 0.093], ["Si", 0.744, 0.2569, 0.0947], ["Si", 0.5009, 0.4978, 0.0931], ["Si", 0.7531, 0.7453, 0.0921], ["Ge", 0.1242, 0.3685, 0.0414], ["Si", 0.3917, 0.1346, 0.0432], ["Ge", 0.1019, 0.8575, 0.0456], ["Si", 0.3734, 0.6274, 0.0508], ["Ge", 0.602, 0.3547, 0.0439], ["Si", 0.88, 0.132, 0.0552], ["Ge", 0.6149, 0.8625, 0.0473], ["Si", 0.8817, 0.6305, 0.0423], ["Si", 0.9744, 0.2545, 0.9999], ["Ge", 0.2373, 0.0045, 0.0104], ["Si", 0.9986, 0.7174, 0.9786], ["Ge", 0.2404, 0.5247, 0.9981], ["Si", 0.5235, 0.1759, 0.9771], ["Ge", 0.7523, 0.0048, 0.0118], ["Si", 0.491, 0.7356, 0.999], ["Ge", 0.7572, 0.4749, 0.0037], ["O", 0.0873, 0.0714, 0.8711], ["Hf", 0.9181, 0.7654, 0.6379], ["O", 0.4335, 0.7267, 0.6904], ["O", 0.5892, 0.2955, 0.6007], ["O", 0.1984, 0.4791, 0.8131], ["O", 0.1795, 0.0466, 0.9559], ["O", 0.5046, 0.1395, 0.7934], ["Hf", 0.7622, 0.1584, 0.7215], ["La", 0.7686, 0.2967, 0.9096], ["O", 0.9227, 0.9009, 0.8785], ["Hf", 0.9365, 0.0809, 0.8205], ["O", 0.2335, 0.036, 0.7695], ["Hf", 0.5893, 0.9574, 0.7786], ["O", 0.5219, 0.0277, 0.5059], ["La", 0.6779, 0.5853, 0.5766], ["O", 0.4077, 0.3704, 0.8297], ["O", 0.5851, 0.6499, 0.9722], ["O", 0.2278, 0.277, 0.7507], ["Hf", 0.5858, 0.336, 0.7913], ["Hf", 0.3157, 0.4521, 0.7587], ["Hf", 0.4717, 0.2202, 0.8782], ["O", 0.8482, 0.1048, 0.8845], ["O", 0.2708, 0.2778, 0.513], ["Hf", 0.0231, 0.4213, 0.8266], ["O", 0.0151, 0.6356, 0.6744], ["Hf", 0.0807, 0.9635, 0.7311], ["O", 0.3741, 0.8699, 0.4838], ["O", 0.7969, 0.7308, 0.8588], ["O", 0.3322, 0.3089, 0.9126], ["O", 0.7379, 0.2493, 0.7761], ["O", 0.8805, 0.1992, 0.67], ["O", 0.3543, 0.3176, 0.6036], ["Hf", 0.4744, 0.3418, 0.6583], ["O", 0.6571, 0.2793, 0.6814], ["O", 0.5945, 0.7727, 0.7703], ["O", 0.0805, 0.354, 0.6729], ["Hf", 0.1183, 0.607, 0.5564], ["O", 0.978, 0.6209, 0.8155], ["Hf", 0.1929, 0.1916, 0.9073], ["O", 0.4618, 0.3304, 0.7371], ["O", 0.7289, 0.1729, 0.5097], ["O", 0.127, 0.438, 0.5881], ["O", 0.7616, 0.9923, 0.8099], ["O", 0.9672, 0.9166, 0.6782], ["O", 0.8482, 0.4508, 0.8499], ["O", 0.007, 0.2471, 0.8071], ["O", 0.1112, 0.113, 0.6879], ["O", 0.5964, 0.0706, 0.8864], ["La", 0.5019, 0.2378, 0.5357], ["Hf", 0.7778, 0.5912, 0.813], ["Hf", 0.4091, 0.6887, 0.6258], ["O", 0.3862, 0.0809, 0.5797], ["O", 0.9374, 0.1045, 0.7471], ["O", 0.1869, 0.5567, 0.7271], ["Hf", 0.6992, 0.6592, 0.9177], ["O", 0.5147, 0.4578, 0.5197], ["Hf", 0.2219, 0.9533, 0.8339], ["O", 0.6417, 0.9931, 0.5838], ["O", 0.1189, 0.3454, 0.8816], ["O", 0.1321, 0.7833, 0.7448], ["O", 0.5164, 0.739, 0.5741], ["O", 0.0675, 0.8223, 0.9432], ["O", 0.7525, 0.7067, 0.6423], ["O", 0.7485, 0.8297, 0.516], ["O", 0.8688, 0.3525, 0.9866], ["Hf", 0.993, 0.0002, 0.9292], ["O", 0.9825, 0.6923, 0.5818], ["O", 0.895, 0.6808, 0.9383], ["Hf", 0.3706, 0.1457, 0.7461], ["O", 0.867, 0.3671, 0.4803], ["O", 0.3071, 0.5423, 0.9434], ["O", 0.3337, 0.4475, 0.6809], ["O", 0.8324, 0.6554, 0.7491], ["Hf", 0.3264, 0.8179, 0.7336], ["O", 0.1422, 0.8032, 0.8602], ["Hf", 0.2771, 0.4631, 0.8767], ["O", 0.4394, 0.9674, 0.7355], ["La", 0.6372, 0.6404, 0.7104], ["O", 0.903, 0.9283, 0.5982], ["O", 0.6568, 0.1124, 0.9827], ["O", 0.0084, 0.1923, 0.9508], ["O", 0.401, 0.8068, 0.9627], ["O", 0.6223, 0.307, 0.8559], ["O", 0.6531, 0.4996, 0.775], ["Hf", 0.4891, 0.9263, 0.5652], ["O", 0.8531, 0.9606, 0.9677], ["O", 0.3145, 0.1132, 0.8622], ["O", 0.9409, 0.9921, 0.5055], ["O", 0.8046, 0.4442, 0.6053], ["O", 0.2414, 0.6303, 0.6129], ["O", 0.5548, 0.8757, 0.8463], ["Hf", 0.2446, 0.7237, 0.9149], ["O", 0.6132, 0.609, 0.859], ["Hf", 0.2936, 0.0417, 0.6392], ["Hf", 0.4779, 0.7031, 0.8229], ["O", 0.8641, 0.1545, 0.5869], ["O", 0.357, 0.6379, 0.8696], ["O", 0.68, 0.0054, 0.7233], ["O", 0.1244, 0.1223, 0.4781], ["O", 0.39, 0.1636, 0.676], ["O", 0.5306, 0.5377, 0.6373], ["O", 0.1422, 0.117, 0.6024], ["O", 0.0429, 0.9484, 0.7994], ["Hf", 0.0199, 0.6301, 0.7454], ["O", 0.1203, 0.5934, 0.8919], ["O", 0.6418, 0.6294, 0.486], ["O", 0.2353, 0.9193, 0.6871], ["O", 0.0341, 0.5238, 0.507], ["O", 0.344, 0.8305, 0.8017], ["O", 0.6471, 0.8424, 0.9246], ["Hf", 0.4841, 0.9325, 0.9128], ["O", 0.9954, 0.437, 0.7567], ["O", 0.2229, 0.7068, 0.5153], ["O", 0.3248, 0.8844, 0.8894], ["O", 0.7343, 0.4927, 0.9433], ["O", 0.4323, 0.0866, 0.9465], ["O", 0.4161, 0.6014, 0.771], ["Hf", 0.9859, 0.7211, 0.8749], ["Hf", 0.7373, 0.9449, 0.8747], ["Hf", 0.1637, 0.5056, 0.6616], ["O", 0.1281, 0.641, 0.9826], ["Hf", 0.7626, 0.2839, 0.6215], ["O", 0.3741, 0.879, 0.6182], ["Hf", 0.0544, 0.265, 0.7306], ["Hf", 0.9788, 0.0721, 0.6349], ["O", 0.5539, 0.2804, 0.9396], ["Hf", 0.7999, 0.003, 0.5479], ["Hf", 0.2042, 0.2804, 0.5763]]}, "structure_after_r2scan": {"lattice_angstrom": [[10.99, 0.0, 0.0], [0.0, 10.99, 0.0], [0.0, 0.0, 29.628]], "sites_fractional": [["Si", 0.0165, 0.0255, 0.4613], ["Si", 0.2211, 0.2258, 0.4626], ["Si", 0.9653, 0.472, 0.4627], ["Si", 0.2742, 0.7628, 0.4681], ["Si", 0.4661, 0.9744, 0.4588], ["Si", 0.7762, 0.2535, 0.4658], ["Si", 0.5386, 0.5214, 0.47], ["Si", 0.7259, 0.7491, 0.4691], ["Ge", 0.1166, 0.3731, 0.4181], ["Si", 0.3686, 0.1268, 0.4171], ["Ge", 0.1235, 0.8668, 0.4227], ["Si", 0.3857, 0.6232, 0.4234], ["Ge", 0.6269, 0.3682, 0.422], ["Si", 0.8811, 0.1285, 0.4146], ["Ge", 0.6167, 0.8708, 0.4167], ["Si", 0.8697, 0.6325, 0.4226], ["Si", 0.0001, 0.2501, 0.3682], ["Ge", 0.2448, 0.9957, 0.3711], ["Si", 0.9978, 0.7469, 0.373], ["Ge", 0.2539, 0.5021, 0.3737], ["Si", 0.4993, 0.25, 0.3721], ["Ge", 0.7496, 0.0004, 0.3712], ["Si", 0.4959, 0.744, 0.3703], ["Ge", 0.7503, 0.5021, 0.3726], ["Si", 0.1236, 0.1264, 0.3246], ["Si", 0.3764, 0.3736, 0.3246], ["Si", 0.1236, 0.6264, 0.3246], ["Si", 0.3764, 0.8736, 0.3246], ["Si", 0.6236, 0.1264, 0.3246], ["Si", 0.8764, 0.3736, 0.3246], ["Si", 0.6236, 0.6264, 0.3246], ["Si", 0.8764, 0.8736, 0.3246], ["Si", 0.9986, 0.0014, 0.2792], ["Si", 0.2514, 0.2486, 0.2792], ["Si", 0.9986, 0.5014, 0.2792], ["Si", 0.2514, 0.7486, 0.2792], ["Si", 0.4986, 0.0014, 0.2792], ["Si", 0.7514, 0.2486, 0.2792], ["Si", 0.4986, 0.5014, 0.2792], ["Si", 0.7514, 0.7486, 0.2792], ["Ge", 0.1236, 0.3736, 0.2329], ["Si", 0.3764, 0.1264, 0.2329], ["Ge", 0.1236, 0.8736, 0.2329], ["Si", 0.3764, 0.6264, 0.2329], ["Ge", 0.6236, 0.3736, 0.2329], ["Si", 0.8764, 0.1264, 0.2329], ["Ge", 0.6236, 0.8736, 0.2329], ["Si", 0.8764, 0.6264, 0.2329], ["Si", 0.9986, 0.2486, 0.1855], ["Ge", 0.2514, 0.0014, 0.1855], ["Si", 0.9986, 0.7486, 0.1855], ["Ge", 0.2514, 0.5014, 0.1855], ["Si", 0.4986, 0.2486, 0.1855], ["Ge", 0.7514, 0.0014, 0.1855], ["Si", 0.4986, 0.7486, 0.1855], ["Ge", 0.7514, 0.5014, 0.1855], ["Si", 0.1236, 0.1264, 0.1391], ["Si", 0.3764, 0.3736, 0.1391], ["Si", 0.1236, 0.6264, 0.1391], ["Si", 0.3764, 0.8736, 0.1391], ["Si", 0.6236, 0.1264, 0.1391], ["Si", 0.8764, 0.3736, 0.1391], ["Si", 0.6236, 0.6264, 0.1391], ["Si", 0.8764, 0.8736, 0.1391], ["Si", 0.0028, 0.9999, 0.0953], ["Si", 0.2534, 0.2512, 0.0904], ["Si", 0.0009, 0.5018, 0.0906], ["Si", 0.2446, 0.7536, 0.0938], ["Si", 0.5002, 0.0008, 0.0933], ["Si", 0.7442, 0.2565, 0.0944], ["Si", 0.501, 0.4968, 0.0933], ["Si", 0.7532, 0.7453, 0.0921], ["Ge", 0.1235, 0.3704, 0.0402], ["Si", 0.3905, 0.1341, 0.0439], ["Ge", 0.0995, 0.8586, 0.0442], ["Si", 0.3725, 0.6261, 0.0512], ["Ge", 0.6005, 0.3544, 0.0431], ["Si", 0.8798, 0.131, 0.0544], ["Ge", 0.6165, 0.8637, 0.0471], ["Si", 0.88, 0.6288, 0.0419], ["Si", 0.9708, 0.2573, 0.9999], ["Ge", 0.2368, 0.005, 0.0102], ["Si", 0.9979, 0.7248, 0.9805], ["Ge", 0.2389, 0.5296, 0.9976], ["Si", 0.5202, 0.1801, 0.9802], ["Ge", 0.7509, 0.0065, 0.0109], ["Si", 0.4903, 0.7357, 0.0005], ["Ge", 0.7551, 0.475, 0.0048], ["O", 0.0851, 0.0769, 0.8716], ["Hf", 0.915, 0.7653, 0.6369], ["O", 0.4373, 0.7386, 0.688], ["O", 0.589, 0.3041, 0.5994], ["O", 0.1855, 0.4867, 0.8116], ["O", 0.1752, 0.057, 0.958], ["O", 0.4965, 0.1473, 0.7953], ["Hf", 0.7575, 0.1631, 0.7225], ["La", 0.7619, 0.3017, 0.9092], ["O", 0.9231, 0.9084, 0.8773], ["Hf", 0.9324, 0.0805, 0.8207], ["O", 0.227, 0.0438, 0.7708], ["Hf", 0.5835, 0.9622, 0.781], ["O", 0.5222, 0.0281, 0.5053], ["La", 0.6676, 0.5756, 0.5771], ["O", 0.4002, 0.4063, 0.8215], ["O", 0.584, 0.65, 0.9737], ["O", 0.2248, 0.2829, 0.7504], ["Hf", 0.5763, 0.3443, 0.7913], ["Hf", 0.3114, 0.4586, 0.7586], ["Hf", 0.4719, 0.2106, 0.8816], ["O", 0.8453, 0.1107, 0.8847], ["O", 0.2711, 0.2764, 0.5123], ["Hf", 0.0143, 0.4234, 0.826], ["O", 0.0089, 0.6373, 0.675], ["Hf", 0.0803, 0.9638, 0.7313], ["O", 0.3736, 0.8714, 0.4837], ["O", 0.7928, 0.7373, 0.8604], ["O", 0.3309, 0.3153, 0.9078], ["O", 0.7302, 0.2602, 0.7754], ["O", 0.8759, 0.1962, 0.6701], ["O", 0.3521, 0.3162, 0.6031], ["Hf", 0.4694, 0.3437, 0.6581], ["O", 0.6527, 0.2796, 0.6806], ["O", 0.5913, 0.7781, 0.7717], ["O", 0.073, 0.3548, 0.6731], ["Hf", 0.118, 0.6071, 0.5558], ["O", 0.9702, 0.6257, 0.8157], ["Hf", 0.1891, 0.1993, 0.9066], ["O", 0.4591, 0.3346, 0.7357], ["O", 0.7259, 0.1771, 0.5094], ["O", 0.1272, 0.4367, 0.5875], ["O", 0.7559, 0.9944, 0.8122], ["O", 0.9682, 0.9146, 0.6778], ["O", 0.8387, 0.4562, 0.8494], ["O", 0.003, 0.2482, 0.8074], ["O", 0.1058, 0.1141, 0.6887], ["O", 0.596, 0.0697, 0.8881], ["La", 0.501, 0.2379, 0.5356], ["Hf", 0.7704, 0.5998, 0.8131], ["Hf", 0.4036, 0.6916, 0.6254], ["O", 0.3874, 0.0811, 0.58], ["O", 0.9308, 0.1056, 0.7479], ["O", 0.1774, 0.5553, 0.7261], ["Hf", 0.6971, 0.6616, 0.9193], ["O", 0.5151, 0.4578, 0.5187], ["Hf", 0.219, 0.9569, 0.8348], ["O", 0.6385, 0.9901, 0.5831], ["O", 0.1144, 0.3506, 0.8804], ["O", 0.1328, 0.7831, 0.7455], ["O", 0.5134, 0.7378, 0.5743], ["O", 0.0642, 0.8287, 0.9434], ["O", 0.7497, 0.705, 0.6415], ["O", 0.7475, 0.8297, 0.5144], ["O", 0.8619, 0.351, 0.9867], ["Hf", 0.991, 0.0066, 0.9293], ["O", 0.984, 0.6934, 0.5816], ["O", 0.8931, 0.6888, 0.9396], ["Hf", 0.366, 0.1473, 0.7461], ["O", 0.8666, 0.3684, 0.4805], ["O", 0.3029, 0.5448, 0.9423], ["O", 0.3272, 0.4493, 0.6801], ["O", 0.8264, 0.6585, 0.7491], ["Hf", 0.3266, 0.812, 0.7359], ["O", 0.1392, 0.8064, 0.8606], ["Hf", 0.272, 0.4712, 0.8737], ["O", 0.4347, 0.9701, 0.7383], ["La", 0.6351, 0.6481, 0.709], ["O", 0.8989, 0.9283, 0.598], ["O", 0.6521, 0.1124, 0.9834], ["O", 0.005, 0.1986, 0.9502], ["O", 0.4002, 0.8088, 0.9647], ["O", 0.6057, 0.3128, 0.8568], ["O", 0.639, 0.5117, 0.7763], ["Hf", 0.4854, 0.9255, 0.5639], ["O", 0.8437, 0.9653, 0.9637], ["O", 0.3114, 0.1156, 0.8628], ["O", 0.939, 0.9932, 0.5053], ["O", 0.8046, 0.4435, 0.6067], ["O", 0.2365, 0.6313, 0.6132], ["O", 0.5469, 0.8767, 0.8486], ["Hf", 0.2384, 0.7274, 0.916], ["O", 0.6087, 0.616, 0.8602], ["Hf", 0.2915, 0.04, 0.6389], ["Hf", 0.4733, 0.7058, 0.8229], ["O", 0.8609, 0.1534, 0.5868], ["O", 0.3504, 0.6456, 0.8692], ["O", 0.6728, 0.0123, 0.7258], ["O", 0.1241, 0.1209, 0.4781], ["O", 0.3858, 0.1634, 0.676], ["O", 0.5257, 0.5383, 0.6382], ["O", 0.1409, 0.1176, 0.6029], ["O", 0.04, 0.9489, 0.7993], ["Hf", 0.0159, 0.6317, 0.7457], ["O", 0.1146, 0.5974, 0.8917], ["O", 0.642, 0.6279, 0.4849], ["O", 0.238, 0.9221, 0.689], ["O", 0.0339, 0.5241, 0.5064], ["O", 0.3431, 0.8403, 0.8039], ["O", 0.6434, 0.843, 0.9264], ["Hf", 0.48, 0.9311, 0.9145], ["O", 0.9872, 0.4387, 0.7567], ["O", 0.2246, 0.7064, 0.5151], ["O", 0.3174, 0.8903, 0.8925], ["O", 0.734, 0.4956, 0.9441], ["O", 0.4308, 0.0916, 0.946], ["O", 0.3932, 0.6284, 0.7668], ["Hf", 0.9828, 0.7258, 0.8751], ["Hf", 0.7372, 0.9453, 0.8773], ["Hf", 0.1562, 0.5064, 0.6611], ["O", 0.1294, 0.6482, 0.9811], ["Hf", 0.7604, 0.2831, 0.6216], ["O", 0.3639, 0.8776, 0.6154], ["Hf", 0.0515, 0.2661, 0.731], ["Hf", 0.9756, 0.0713, 0.635], ["O", 0.5507, 0.2822, 0.9415], ["Hf", 0.7973, 0.0025, 0.5474], ["Hf", 0.2023, 0.2792, 0.5755]]}, "definitions": "The barrier for holes is the channel's valence edge less the insulator's, and that for electrons is the insulator's conduction edge less the channel's. By our own rule, the glass's valence edge passes over one filled level for every 20 anions, which in oxides usually puts it 0.2 to 0.7 eV under the highest, and with nitrogen can put it further. Its conduction edge passes over up to as many empty levels that are spread over fewer than ten atoms.", "run_times": ["r²SCAN and HSE06 on the channel's crystal in our DFT code (8 atoms): 120 s on 16 vCPUs (Intel Xeon).", "melt, quench and vibrations of the glass with PET-MAD, 6 runs (106 atoms): 1,339 to 1,938 s each on 4 vCPUs (AMD EPYC).", "r²SCAN relaxation of the glass in our DFT code, 6 runs (106 atoms): 173 to 441 s each on 16 vCPUs (AMD EPYC, Intel Xeon).", "levels of the glass in our DFT code, once with HSE06 and twice with dielectric-dependent PBE0, 6 runs (106 atoms): 516 to 2,639 s each on 16 vCPUs (AMD EPYC, Intel Xeon).", "melt and quench of the insulator on the channel with PET-MAD, 10 runs (216 atoms): 539 to 1,127 s each on 16 vCPUs (AMD EPYC, Intel Xeon).", "r²SCAN relaxation of the stack in our DFT code, 10 runs (216 atoms): 195 to 488 s each on 16 vCPUs (AMD EPYC, Intel Xeon)."]}